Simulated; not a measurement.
{"formula": "MgAu2HF11", "space_group": "P2_1/c", "property": "effective masses", "method": {"name": "r²SCAN+rVV10 without spin–orbit coupling or phonons, as the bare bands' conductivity masses, averaged over each edge's carriers at 300 K", "program": "The DFT code and BoltzTraP2 26.3.1"}, "notes": ["A carrier's mass is the harmonic mean over directions.", "The distance to the next band is the least at one k-point, among the states within 0.1 eV of the edge.", "A density-of-states mass gives the effective density of states at 300 K, and can lie under the conductivity mass where a band isn't parabolic.", "Spin–orbit coupling on its heavy atoms can change the masses markedly.", "Values are capped at 50 mₑ. A heavier mass is only rough, and the interpolation's noise can make it far too light.", "Coordinates of k are in the reciprocal axes of the conventional cell.", "The remaining notes are on the crystal's structure and ground state.", "In our tests on compounds of Rh, Ir, Pd, Pt or Au with oxygen or a halogen, the gap in r²SCAN+rVV10 was typically 30 to 50% narrower than HSE06's, which may itself be too wide.", "With spin–orbit coupling a gap in r²SCAN+rVV10 is usually too narrow, so it needn't be nearer the real one than the gap without."], "caution": "Some of these results are doubtful; see the notes after them.", "values": {"electron_mass_mₑ": 10, "electron_masses_by_direction_mₑ": {"at 2° from a": 4.3, "along b": 29, "at 2° from the normal to the ab plane": 43}, "electron_mass_within_layers_mₑ": 7.8, "electron_density_of_states_mass_mₑ": 9.1, "effective_density_of_conduction_states_at_300_K_per_cm3": 6.9e+20, "conduction_bottom_at": "zone-boundary point k = (0.5, 0, 0)", "distance_to_the_next_conduction_band_eV": 0.0, "hole_mass_mₑ": 11, "hole_masses_by_direction_mₑ": {"along b": 5.3, "at 8° from [101]": 15, "at 27° from [10−1]": "over 50"}, "hole_mass_within_layers_mₑ": 23, "hole_density_of_states_mass_mₑ": 10, "effective_density_of_valence_states_at_300_K_per_cm3": 8.1e+20, "valence_top_at": "Γ", "distance_to_the_next_valence_band_eV": 0.0}, "structure": {"cell": {"a": 5.28, "b": 15.342, "c": 10.131, "beta": 90.61}, "sites": [["Mg", "4e", 0.0271, 0.2319, 0.1062], ["Au", "4e", 0.2695, 0.0228, 0.2447], ["Au", "4e", 0.4737, 0.7178, 0.6426], ["H", "4e", 0.0157, 0.5916, 0.9288], ["F", "4e", -0.0216, 0.1499, 0.5317], ["F", "4e", 0.0075, 0.5072, 0.8699], ["F", "4e", 0.0437, 0.11, 0.1716], ["F", "4e", 0.1577, 0.7399, 0.7306], ["F", "4e", 0.1334, 0.562, 0.6268], ["F", "4e", 0.2144, 0.1948, 0.9479], ["F", "4e", 0.2959, 0.702, 0.4779], ["F", "4e", 0.3445, 0.2326, 0.6921], ["F", "4e", 0.407, 0.1076, 0.3642], ["F", "4e", 0.4789, 0.5523, 0.3777], ["F", "4e", 0.4794, 0.5648, 0.8179]], "relaxed_in": "r²SCAN+rVV10", "starting_structure": "a calculated one from the Materials Project"}, "ground_state": {"method": "r²SCAN+rVV10", "program": "dft", "energy_above_hull_meV_per_atom": 5, "magnetic_order": "none"}, "notes_on_the_results": {"notes": ["Holes, whose edge lies at Γ: 5.35 mₑ along b, 14.6 at 8° from [101] and 50 at 27° from [10−1], with a harmonic mean of 10.9. Within the layers the mass runs from 14.6 mₑ at 8° from [101] to 50 at 27° from [10−1], with a harmonic mean of 22.6. Their density-of-states mass, with all bands and valleys, is 10.1 mₑ. At the edge's own wavevector, the next band lies 0.11 eV lower. Among the states within 0.1 eV of the edge, that vertical distance falls to zero.", "HSE06 puts the conduction bottom near k = (0.47, 0, −0.26), so the electrons' masses may differ from these.", "With spin–orbit coupling the valence top is at the zone-boundary point k = (0.5, 0, 0), so the holes' masses may differ from these.", "The remaining notes are on the crystal's structure and ground state.", "The ground state's band edges weren't searched for again with spin–orbit coupling, so its gap with that may be too wide."], "on_the_method": {"known_error": "We have no test on bands as narrow as its electrons' and holes', whose masses depend strongly on the functional, and whose real carriers often hop as small polarons."}}, "run_times": {"this_property": ["r²SCAN+rVV10 single point with band energies, 7 runs (60 atoms, 12 k-points): from 13 s (bands at 5 k-points) to 6.8 min (bands at 320 k-points) on 16 vCPUs, summing to 14 min.", "BoltzTraP2, band interpolation and Boltzmann transport (60 atoms, 33 bands, 341 irreducible k-points): 16 s on 4 vCPUs (AMD EPYC).", "Together these used 3.8 vCPU-hours."]}}